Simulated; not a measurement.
{"material": "amorphous SiO₂/largely crystalline HfO₂ with an oxide layer of P, at 3.6×10¹⁴ cations/cm²", "family": "thinner and thicker dipole layers between amorphous silica and largely crystalline hafnia", "design": {"dopant": "P", "codopant": null, "share": 50, "cations": 4}, "added_cations_1e14_per_cm2": {"P": 3.63}, "method": "Learned potentials made this structure. NEP89 quenched the two films, and PET-MAD relaxed them, and then, with every mass set to 25 u, melted the middle of the stack at 5000 K, held it at 3200 K for 4.5 ps, cooled it to 1400 K in 9 ps and then to 100 K, and relaxed it. r²SCAN at 500 eV (PAW, Γ point, dipole correction) then relaxed it for up to 12 steps, towards 0.12 eV/Å. Atoms tagged 0 stayed where the potentials put them, and those tagged 2 moved as one body. The undoped stacks' and crystalline oxides' values were calculated beforehand in the DFT code, with the same PAW files. A threshold shift is the vacuum step of a blank, which is the same stack with a layer of HfO₂, less this stack's. In trials with P alone, at eight cations a cell, no chain of bonds joined the silica to the hafnia in 3 of 16 cells. The shift of such a cell is that of two separate faces with the oxide between them, and not of a bonded gate stack. The blank's layer has as many cations as this one. What HSE06 adds to the blank is taken from a blank with eight. No cell was tested for whether bonds still join the silica to the hafnia.", "check_against_measurements": "At this dose the method failed its check. With La, Al and Y, mean shifts from the blank were 0.165 V off, where predicting no shift gives 0.166, though the three came out in the measured order. From the stack with no layer, which wasn't the check's zero, they were 0.05 V off. The measured values were interpolated or scaled from other doses, and the other elements and quantities are unchecked at this one. No measured shift was compared for P.", "limits": "There is no silicon channel, gate metal or fixed charge, and the layer was put at the interface by hand. The potentials have no explicit long-range electrostatics. PET-MAD's energies favour large dipoles more than r²SCAN's do, so it probably exaggerates differences between layers. The slab's free faces can set its gap. The melt's height is fixed by an assumed volume for each oxide, which the added thickness mostly repeats.", "note": "This is one small glass. Its step scatters from glass to glass by 0.6 to 1.2 V, depending on the layer, so only the mean of many is a prediction. A state's shares are as the DFT code divides it among the atoms, and another division would give other shares.", "zero_of_the_shifts": "The blank only adds HfO₂ to HfO₂, which should shift nothing, yet its vacuum step lies 0.21 ± 0.05 V from that of the stack with no layer, for an unknown cause. So the zero of these shifts is unsure by about that much, and those from the blank were mostly more negative than the measured ones.", "threshold_shift_of_all_cells_V": {"mean": -0.43, "standard_error": 0.091, "cells": 123, "mean_from_the_stack_with_no_layer": -0.207}, "r2SCAN": {"vacuum_step_hafnia_less_silica_eV": -1.377, "slab_gap_eV": 3.93, "highest_filled_state_shares": {"O": 0.93, "Si": 0.0, "Hf": 0.05, "P": 0.02}, "lowest_empty_state_shares": {"O": 0.38, "Si": 0.0, "Hf": 0.61, "P": 0.0}, "threshold_shift_V": -0.034, "largest_force_left_eV_per_angstrom": 0.111, "dopants": {"P": {"effective_coordination_number": 3.91, "oxygen_bond_angstrom": 1.539, "share_of_its_oxygens_on_Si": 0.0, "share_of_its_oxygens_on_Hf": 0.94}}, "Si_O_Si_bridges": 48, "oxygens_on_one_Si": 0, "O_O_bonds": 0}, "structure_from_the_learned_potentials": {"cell_angstrom": [10.5, 10.5, 29.0], "elements": "O Si O Si O O Si Si O Si O Si O O O O Si O O O O Si Si O O O Si O O O O O Si O O O O Si O O O O Si O O Si Si Si O O O Si O O Si O O O O O O Si Si O O O O O Si Si Si Si O Hf O O Hf O O O Hf Hf O O O Hf O Hf O Hf O O Hf O O O O Hf O O O O O Hf Hf O O Hf Hf O O Hf Hf O Hf O O Hf O O O O O O O O Hf O Hf O Hf O O O O O O Hf O O O Hf Hf Hf O O P O O O P O P O O O O P", "tags": "00111000011111000101011110011001010101110110101111110011011000000000001111222222211212111121222212111111212122222222212111122221112212121111211111111111111111", "positions_angstrom": [[10.264, 2.8, 5.617], [2.263, 7.018, 7.161], [6.532, 6.863, 12.254], [7.738, 0.515, 12.226], [4.2, 7.428, 10.797], [3.798, 2.827, 8.406], [10.419, 5.594, 7.657], [8.931, 3.667, 6.126], [3.517, 6.931, 6.158], [4.919, 7.184, 12.24], [5.6, 1.869, 9.979], [4.186, 2.654, 9.954], [8.094, 4.57, 11.925], [3.064, 1.816, 10.821], [2.628, 7.058, 8.742], [5.298, 7.05, 7.982], [6.586, 6.3, 8.574], [9.275, 0.22, 12.735], [7.691, 7.498, 8.639], [8.823, 6.726, 10.842], [1.378, 5.684, 6.978], [0.102, 1.116, 12.349], [5.018, 10.082, 12.612], [8.887, 2.686, 10.051], [0.643, 0.363, 11.022], [4.754, 1.205, 6.465], [3.985, 2.627, 6.802], [7.459, 0.093, 10.646], [1.532, 1.283, 13.205], [5.816, 10.239, 8.435], [1.142, 0.468, 6.247], [4.664, 8.555, 13.101], [9.658, 3.0, 8.687], [4.063, 0.843, 13.037], [2.437, 2.69, 6.253], [4.231, 5.81, 12.799], [10.167, 6.987, 8.433], [7.497, 5.936, 11.316], [4.296, 4.102, 10.673], [6.556, 10.342, 13.101], [7.506, 3.908, 5.339], [1.637, 8.368, 10.747], [5.993, 0.288, 9.954], [3.308, 9.922, 7.557], [10.115, 2.666, 12.232], [5.055, 7.336, 6.395], [0.643, 9.519, 10.135], [9.074, 7.566, 9.483], [6.548, 5.626, 10.034], [7.55, 2.12, 12.255], [9.622, 8.976, 10.005], [3.389, 4.771, 11.858], [1.452, 8.335, 6.653], [1.031, 9.946, 8.654], [2.655, 7.151, 10.344], [2.926, 3.48, 12.756], [5.306, 8.948, 6.171], [2.276, 5.731, 11.102], [4.981, 10.036, 10.979], [5.923, 6.235, 5.529], [10.247, 4.506, 8.839], [1.723, 9.815, 7.232], [6.281, 4.722, 6.1], [6.855, 5.044, 7.59], [4.933, 3.802, 6.172], [8.547, 2.899, 7.508], [9.44, 5.187, 6.435], [0.447, 2.175, 8.102], [0.943, 2.064, 6.532], [4.836, 10.209, 7.13], [2.923, 1.859, 12.456], [8.659, 3.094, 11.619], [2.268, 5.386, 17.902], [7.169, 2.122, 16.799], [0.605, 6.341, 23.597], [0.6, 8.783, 23.659], [9.355, 2.395, 23.236], [2.351, 6.39, 21.639], [4.101, 6.34, 23.596], [2.352, 1.142, 21.655], [2.351, 7.636, 23.228], [2.062, 1.262, 15.885], [4.012, 7.624, 16.151], [9.352, 9.115, 21.846], [9.738, 5.028, 15.312], [5.854, 2.395, 23.236], [3.935, 7.796, 19.242], [5.614, 3.986, 19.139], [8.413, 1.411, 15.256], [2.439, 6.474, 19.506], [5.849, 6.394, 21.638], [1.02, 2.842, 16.521], [0.604, 4.977, 22.12], [2.352, 3.86, 21.839], [7.603, 8.783, 23.661], [0.603, 3.539, 23.655], [7.767, 7.726, 19.34], [9.352, 7.638, 23.229], [7.465, 5.208, 19.972], [4.104, 10.425, 19.978], [7.372, 10.259, 19.926], [3.48, 2.739, 15.409], [4.217, 5.319, 20.05], [9.197, 6.322, 19.596], [4.102, 10.229, 22.137], [1.226, 2.806, 19.266], [9.355, 6.39, 21.642], [0.777, 4.135, 17.915], [7.604, 10.231, 22.139], [5.854, 3.865, 21.842], [7.604, 1.097, 23.614], [2.353, 2.392, 23.237], [0.602, 10.229, 22.137], [9.356, 3.861, 21.837], [7.606, 4.977, 22.118], [0.606, 1.096, 23.613], [4.1, 8.781, 23.657], [5.798, 0.941, 19.548], [4.104, 1.095, 23.612], [5.977, 2.522, 15.136], [6.126, 0.386, 17.592], [9.51, 5.494, 17.739], [6.959, 2.539, 18.97], [5.854, 9.119, 21.849], [7.606, 3.54, 23.651], [5.853, 1.146, 21.655], [5.852, 7.637, 23.228], [0.682, 7.734, 19.765], [7.746, 9.43, 18.067], [5.677, 5.727, 18.042], [4.102, 4.976, 22.12], [2.351, 9.115, 21.846], [8.802, 0.879, 17.533], [9.353, 1.142, 21.656], [1.836, 8.782, 17.887], [7.601, 6.342, 23.592], [5.98, 8.31, 17.677], [2.543, 1.447, 19.578], [0.496, 5.267, 19.951], [4.32, 2.537, 19.69], [4.102, 3.538, 23.653], [5.624, 6.58, 16.28], [3.792, 9.262, 17.218], [5.774, 7.082, 19.53], [3.323, 10.182, 15.605], [4.953, 4.848, 15.424], [4.827, 3.343, 15.726], [0.185, 0.29, 15.767], [8.47, 9.496, 16.065], [7.699, 6.408, 16.121], [0.704, 9.04, 18.896], [7.866, 4.001, 16.746], [8.701, 5.244, 16.324], [9.821, 9.052, 18.292], [5.159, 3.198, 17.265], [0.988, 10.269, 19.799], [2.757, 0.816, 17.717], [9.192, 0.357, 16.064]]}, "structure_after_r2SCAN": {"cell_angstrom": [10.5, 10.5, 29.0], "elements": "O Si O Si O O Si Si O Si O Si O O O O Si O O O O Si Si O O O Si O O O O O Si O O O O Si O O O O Si O O Si Si Si O O O Si O O Si O O O O O O Si Si O O O O O Si Si Si Si O Hf O O Hf O O O Hf Hf O O O Hf O Hf O Hf O O Hf O O O O Hf O O O O O Hf Hf O O Hf Hf O O Hf Hf O Hf O O Hf O O O O O O O O Hf O Hf O Hf O O O O O O Hf O O O Hf Hf Hf O O P O O O P O P O O O O P", "tags": "00111000011111000101011110011001010101110110101111110011011000000000001111222222211212111121222212111111212122222222212111122221112212121111211111111111111111", "positions_angstrom": [[10.264, 2.8, 5.617], [2.263, 7.018, 7.161], [6.506, 6.821, 12.254], [7.676, 0.478, 12.22], [4.19, 7.36, 10.792], [3.798, 2.827, 8.406], [10.419, 5.594, 7.657], [8.931, 3.667, 6.126], [3.517, 6.931, 6.158], [4.895, 7.13, 12.239], [5.541, 1.838, 10.026], [4.135, 2.634, 9.969], [8.06, 4.538, 11.93], [2.996, 1.803, 10.829], [2.628, 7.058, 8.742], [5.298, 7.05, 7.982], [6.586, 6.3, 8.574], [9.217, 0.169, 12.708], [7.691, 7.498, 8.639], [8.807, 6.681, 10.822], [1.378, 5.684, 6.978], [0.035, 1.067, 12.326], [4.949, 10.021, 12.582], [8.88, 2.682, 10.048], [0.616, 0.345, 11.01], [4.754, 1.205, 6.465], [3.985, 2.627, 6.802], [7.41, 0.057, 10.642], [1.445, 1.206, 13.217], [5.816, 10.239, 8.435], [1.142, 0.468, 6.247], [4.614, 8.497, 13.088], [9.658, 3.0, 8.687], [3.96, 0.748, 13.018], [2.437, 2.69, 6.253], [4.204, 5.764, 12.821], [10.167, 6.987, 8.433], [7.479, 5.907, 11.312], [4.246, 4.08, 10.69], [6.479, 10.3, 13.067], [7.506, 3.908, 5.339], [1.645, 8.358, 10.746], [5.945, 0.264, 9.961], [3.308, 9.922, 7.557], [10.068, 2.621, 12.243], [5.055, 7.336, 6.395], [0.642, 9.497, 10.128], [9.069, 7.552, 9.486], [6.531, 5.613, 10.026], [7.511, 2.086, 12.246], [9.628, 8.948, 10.023], [3.338, 4.736, 11.878], [1.452, 8.335, 6.653], [1.031, 9.946, 8.654], [2.64, 7.121, 10.346], [2.869, 3.436, 12.767], [5.306, 8.948, 6.171], [2.24, 5.714, 11.119], [4.919, 9.979, 10.949], [5.923, 6.235, 5.529], [10.247, 4.506, 8.839], [1.723, 9.815, 7.232], [6.281, 4.722, 6.1], [6.855, 5.044, 7.59], [4.933, 3.802, 6.172], [8.547, 2.899, 7.508], [9.44, 5.187, 6.435], [0.447, 2.175, 8.102], [0.943, 2.064, 6.532], [4.836, 10.209, 7.13], [2.847, 1.81, 12.471], [8.622, 3.065, 11.617], [1.935, 4.93, 17.859], [6.761, 1.649, 16.729], [0.227, 5.835, 23.538], [0.222, 8.277, 23.599], [8.976, 1.889, 23.176], [1.972, 5.884, 21.579], [3.722, 5.834, 23.536], [1.974, 0.637, 21.595], [1.973, 7.13, 23.168], [1.705, 0.838, 15.784], [3.687, 7.238, 16.15], [8.973, 8.609, 21.786], [9.351, 4.554, 15.225], [5.476, 1.889, 23.177], [3.647, 7.3, 19.266], [5.208, 3.507, 19.061], [8.024, 0.958, 15.188], [2.12, 6.026, 19.454], [5.47, 5.888, 21.578], [0.695, 2.4, 16.476], [0.226, 4.472, 22.061], [1.974, 3.355, 21.78], [7.224, 8.277, 23.601], [0.224, 3.034, 23.595], [7.491, 7.249, 19.281], [8.973, 7.133, 23.169], [7.064, 4.745, 19.9], [3.732, 9.935, 19.894], [7.001, 9.767, 19.855], [3.113, 2.324, 15.305], [3.831, 4.798, 19.995], [8.853, 5.81, 19.541], [3.724, 9.724, 22.077], [0.872, 2.353, 19.222], [8.976, 5.885, 21.582], [0.438, 3.686, 17.87], [7.225, 9.725, 22.079], [5.475, 3.36, 21.782], [7.225, 0.592, 23.554], [1.974, 1.887, 23.177], [0.224, 9.724, 22.078], [8.978, 3.355, 21.778], [7.227, 4.471, 22.058], [0.227, 0.59, 23.554], [3.722, 8.275, 23.597], [5.425, 0.456, 19.49], [3.725, 0.589, 23.552], [5.604, 2.108, 15.055], [5.707, -0.108, 17.518], [9.146, 5.0, 17.667], [6.56, 2.059, 18.881], [5.475, 8.613, 21.79], [7.227, 3.034, 23.592], [5.474, 0.641, 21.595], [5.473, 7.131, 23.168], [0.303, 7.251, 19.685], [7.428, 8.947, 18.017], [5.279, 5.255, 17.973], [3.724, 4.471, 22.06], [1.973, 8.61, 21.786], [8.414, 0.432, 17.462], [8.975, 0.636, 21.596], [1.555, 8.308, 17.876], [7.222, 5.837, 23.532], [5.683, 7.818, 17.662], [2.16, 0.969, 19.514], [0.133, 4.782, 19.885], [3.939, 2.037, 19.621], [3.723, 3.032, 23.593], [5.259, 6.144, 16.232], [3.495, 8.908, 17.172], [5.489, 6.586, 19.482], [3.033, 9.8, 15.543], [4.574, 4.42, 15.371], [4.454, 2.918, 15.652], [-0.194, -0.118, 15.687], [8.11, 9.05, 15.991], [7.334, 5.925, 16.077], [0.373, 8.562, 18.826], [7.505, 3.511, 16.677], [8.333, 4.755, 16.253], [9.518, 8.624, 18.168], [4.756, 2.728, 17.187], [0.631, 9.78, 19.751], [2.35, 0.367, 17.644], [8.814, -0.083, 15.994]]}, "run_times": ["melt and quench of 2 cells with the learned potential PET-MAD, 64 runs (158 atoms): 2,179 to 6,415 s each on 4 vCPUs (AMD EPYC, Intel Xeon).", "r²SCAN relaxation, 128 runs (158 atoms): 103 to 735 s each on 16 vCPUs (AMD EPYC, Intel Xeon).", "HSE06 single point, 4 runs (158 atoms): 361 to 470 s each on 16 vCPUs (AMD EPYC)."]}